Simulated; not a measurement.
{"formula": "Ba8Sn2Bi", "space_group": "C2/m", "property": "electric field gradients and quadrupole couplings", "method": {"name": "r²SCAN", "program": "dft", "known_error": "These runs use the DFT code's usual PAW data, as the ground state did."}, "notes": ["Spin–orbit coupling is left out, which can move the gradients at and beside Sn and Bi. In our tests it moved some heavy elements' by next to nothing, and Bi's in Bi₂Se₃ by over half.", "The gradients are those of the magnetic state, whose order, uneven filling of the orbitals or slight distortion can give a site a gradient or an asymmetry that the structure's symmetry forbids. Where it makes a site's atoms differ, the largest is given. An NQR line leaves out the hyperfine field of that order, which would split it."], "caution": "Some of these results are doubtful; see the notes after them.", "values": {"sites": {"Ba1": {"Vzz_1e21_V_per_m2": -6.03, "asymmetry": 0.81, "isotope": "137Ba", "quadrupole_coupling_size_MHz": 34.4, "highest_NQR_line_MHz": 19.0}, "Ba2": {"Vzz_1e21_V_per_m2": 1.35, "asymmetry": 0.62, "isotope": "137Ba", "quadrupole_coupling_size_MHz": 7.72, "highest_NQR_line_MHz": 4.1}, "Ba3": {"Vzz_1e21_V_per_m2": -7.5, "asymmetry": 0.99, "isotope": "137Ba", "quadrupole_coupling_size_MHz": 42.8, "highest_NQR_line_MHz": 24.7}, "Ba4": {"Vzz_1e21_V_per_m2": 6.28, "asymmetry": 0.7, "isotope": "137Ba", "quadrupole_coupling_size_MHz": 35.9, "highest_NQR_line_MHz": 19.3}, "Sn": {"Vzz_1e21_V_per_m2": 5.74, "asymmetry": 0.14}, "Bi": {"Vzz_1e21_V_per_m2": 20.1, "asymmetry": 0.91, "Vzz_axis": "at 70° to its shortest bond (to Ba)", "isotope": "209Bi", "quadrupole_coupling_size_MHz": 205, "highest_NQR_line_MHz": 31.7}}}, "structure": {"cell": {"a": 23.699, "b": 5.74, "c": 8.127, "beta": 104.76}, "sites": [["Ba", "4i", 0.0944, 0, 0.4426], ["Ba", "4i", 0.1672, 0, 0.9903], ["Ba", "4i", 0.2765, 0, 0.6665], ["Ba", "4i", 0.4618, 0, 0.2003], ["Sn", "4i", 0.3184, 0, 0.2683], ["Bi", "2a", 0, 0, 0]], "relaxed_in": "r²SCAN", "starting_structure": "a calculated one from the Alexandria database"}, "ground_state": {"method": "r²SCAN", "program": "dft", "energy_above_hull_meV_per_atom": null, "magnetic_order": "antiferromagnetic"}, "notes_on_the_results": {"notes": ["The gradients are for atoms at rest. Vzz is the tensor's principal value of largest size. A coupling is the size of eQVzz/h, for the isotope's tabulated quadrupole moment Q (Stone, IAEA, INDC(NDS)-0833, 2021, and for Bi arXiv:2503.19488). A site's number counts its element's sites in the structure's order.", "By Löwdin's projections in the DFT code, Bi's p orbital along the axis of Vzz holds 1.28 electrons, and the two across it 1.32 each on average. These counts move charge from anions to cations, so they compare only between sites with like neighbours, and to about 0.03 electron. In our tests an imbalance of under 0.2 electron followed the gradient poorly.", "At Ba1, Ba2, Ba3, Ba4 and Sn, a coarser mesh of k-points may change the gradient by up to a quarter, or by 0.04 × 10²¹ V/m² where it is small.", "Where the asymmetry is near 1, Vzz's sign and axis say little.", "The remaining notes are on the crystal's structure and ground state.", "DFT often gives a metal weak moments that the real one lacks, so this one's may not be real.", "We don't give the energy above the hull, which is in doubt."]}, "run_times": {"this_property": ["r²SCAN single point with electric field gradients (22 atoms, 225 k-points, spin-polarised): 2.1 min on 16 vCPUs (Intel Xeon).", "r²SCAN single point with electric field gradients on a coarser k-mesh as a check (22 atoms, 108 k-points, spin-polarised): 1.9 min on 16 vCPUs (Intel Xeon).", "r²SCAN single point, 2 runs (22 atoms, 108 k-points, spin-polarised): 2.4 to 4.0 min each on 16 vCPUs (AMD EPYC).", "Together these used 2.8 vCPU-hours."]}}